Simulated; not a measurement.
{"formula": "K(H2)(SH)", "space_group": "Pmc2_1", "property": "effective masses", "method": {"name": "r²SCAN+rVV10 without spin–orbit coupling or phonons, as the bare bands' conductivity masses, averaged over each edge's carriers at 300 K", "program": "The DFT code and BoltzTraP2 26.3.1", "known_error": "In our tests against HSE06 with spin–orbit coupling, r²SCAN's mean masses were 8% off for the electrons of 12 semiconductors and 13% off for the holes of nine, which were mostly too light."}, "notes": ["The layers lie in the ac plane.", "A carrier's mass is the harmonic mean over directions.", "The distance to the next band is the least at one k-point, among the states within 0.1 eV of the edge.", "Values are capped at 50 mₑ. A heavier mass is only rough, and the interpolation's noise can make it far too light.", "Coordinates of k are in the reciprocal axes of the conventional cell.", "The remaining notes are on the crystal's structure and ground state.", "The gap in r²SCAN+rVV10 is typically 20 to 30% too narrow, by our tests."], "structure": {"cell": {"a": 4.407, "b": 9.395, "c": 4.668}, "sites": [["K", "2a", 0, 0.1758, 0], ["H", "2b", 0.5, 0.0398, 0.3588], ["H", "2b", 0.5, 0.3898, 0.0761], ["H", "2b", 0.5, 0.4367, 0.9464], ["S", "2b", 0.5, 0.166, 0.5]], "relaxed_in": "r²SCAN+rVV10", "starting_structure": "a calculated one from the Alexandria database"}, "values": {"electron_mass_mₑ": 1.5, "electron_masses_by_direction_mₑ": {"along a": 0.82, "along c": 1.6, "along b": 6.1}, "electron_mass_within_layers_mₑ": 1.1, "electron_density_of_states_mass_mₑ": 1.8, "effective_density_of_conduction_states_at_300_K_per_cm3": 5.8e+19, "conduction_bottom_at": "zone-boundary point k = (0.5, 0.5, 0)", "distance_to_the_next_conduction_band_eV": 1.37, "hole_mass_mₑ": 1.5, "hole_masses_by_direction_mₑ": {"along a": 0.63, "along c": 2.4, "along b": "over 50"}, "hole_mass_within_layers_mₑ": 1.0, "hole_density_of_states_mass_mₑ": 2.9, "effective_density_of_valence_states_at_300_K_per_cm3": 1.3e+20, "valence_top_at": "Γ", "distance_to_the_next_valence_band_eV": 0.21}, "ground_state": {"method": "r²SCAN+rVV10", "program": "dft", "energy_above_hull_meV_per_atom": 43, "magnetic_order": "none"}, "notes_on_the_results": {"notes": ["Holes, whose edge lies at Γ: 0.63 mₑ along a, 2.38 along c and 1600 along b, with a harmonic mean of 1.49. Within the layers the mass runs from 0.63 mₑ along a to 2.38 along c, with a harmonic mean of 1.00. Their density-of-states mass, with all bands and valleys, is 2.93 mₑ. At the edge's own wavevector, the next band lies 0.29 eV lower. Among the states within 0.1 eV of the edge, that vertical distance falls to about 0.21 eV."]}, "run_times": {"this_property": ["r²SCAN+rVV10 single point with band energies (10 atoms, 48 k-points, bands at 64 k-points): 16 s on 4 vCPUs (Intel Xeon).", "r²SCAN+rVV10 single point with band energies, 4 runs (10 atoms, 48 k-points): from 6 s to 10 s (both of those: bands at 320 k-points) on 16 vCPUs, summing to 33 s.", "BoltzTraP2, band interpolation and Boltzmann transport (10 atoms, 5 bands, 500 irreducible k-points): 5 s on 4 vCPUs (AMD EPYC).", "Together these used 10 vCPU-minutes."]}}